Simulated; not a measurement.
{"formula": "KAl2Br7", "space_group": "P2_1/c", "property": "Bader charges", "method": {"name": "r²SCAN+rVV10, with Bader's analysis of the density", "program": "our DFT code", "known_error": "In our tests on over 100 crystals, our DFT code's and VASP's mean charges of an element differed by 0.01 e in the median, and by about 0.3 e at most, in perchlorates, where our DFT code's match a calculation with all the electrons."}, "notes": ["A Bader charge is not an oxidation state: in a salt it's usually smaller, and in an alloy it also counts how the atoms share the space.", "Our own script averages the atoms' charges, and gives any maximum of the density on a bond between two like atoms of a non-metal or metalloid to those atoms.", "The remaining notes are on the crystal's structure and ground state.", "The gap of a halide in r²SCAN+rVV10 is typically 25 to 35% too narrow, by our tests."], "structure": {"cell": {"a": 10.467, "b": 10.592, "c": 14.295, "beta": 123.27}, "sites": [["K", "4e", 0.1076, 0.1097, 0.3768], ["Al", "4e", 0.172, 0.7135, 0.4562], ["Al", "4e", 0.3951, 0.2083, 0.7938], ["Br", "4e", 0.0337, 0.0811, 0.1225], ["Br", "4e", 0.158, 0.6267, 0.0588], ["Br", "4e", 0.2138, 0.7114, 0.8257], ["Br", "4e", 0.2054, 0.0992, 0.7937], ["Br", "4e", 0.3764, 0.2194, 0.6276], ["Br", "4e", 0.38, 0.5769, 0.5873], ["Br", "4e", 0.4371, 0.1023, 0.3812]], "relaxed_in": "r²SCAN+rVV10", "starting_structure": "a measured one from the Crystallography Open Database"}, "values": {"mean_charges_e": {"K": 0.87, "Al": 2.36, "Br": -0.8}, "mean_basin_volumes_Å3": {"K": 22.2, "Al": 5.3, "Br": 41.5}}, "ground_state": {"method": "r²SCAN+rVV10", "program": "our DFT code", "energy_above_hull_meV_per_atom": 11, "magnetic_order": "none"}, "notes_on_the_results": {"notes": ["The basins leave out 2% of the cell, where the density is under 0.001 electrons per bohr³."]}, "run_times": {"this_property": ["Our DFT code, r²SCAN+rVV10 single point with Bader charges (40 atoms, 36 k-points): 44 s on 16 vCPUs (AMD EPYC)."]}}